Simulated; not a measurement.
{"formula": "Mg5CdO6", "space_group": "C2/m", "property": "point defect", "of": {"defect": "Cd vacancy"}, "method": {"name": "HSE06 supercell at one k-point, with the atoms held where r²SCAN left them after a search in PBEsol, and corrected for its size", "program": "VASP 6.6.1, with our DFT code for the band gap and the permittivities, and pydefect 0.10.1 for the correction", "known_error": "This sort of defect wasn't checked systematically, but donors' levels deeper than 0.1 eV were 0.3 eV from measured ones on average, and anion vacancies' 0.5 eV; it binds localised holes less deeply than our study in r²SCAN, by up to 2 eV in the widest gaps."}, "notes": ["Charges from +2 to −2 were calculated, in a supercell of 96 atoms whose images lie 10.6 Å apart. There, at one mean-value k-point, away from Γ, VASP relaxed 29 defect structures with PBEsol, and then, with r²SCAN, the best at each charge that the defect held. A relaxation stops, often at its first step in the second functional, once it is predicted to gain under 4 meV more in the first or 8 meV in the second, and that gain is counted. One that runs out of steps may have up to 50 meV left. The size correction (after Kumagai and Oba) uses a static permittivity of 12.3 to 13.0 by axis.", "At a charge of 0 or above, the vacancy's holes can bond the anions around it in many ways. So further starting structures brought those anions together, or moved one towards the empty site. The most promising new structures, if any, were also relaxed in r²SCAN, and count where it finds them clearly lower. A still lower one isn't ruled out.", "Only the nearest neighbours are listed, so longer bonds may be left out.", "The remaining notes are on the crystal's structure and ground state.", "The gap in r²SCAN is typically 20 to 30% too narrow, by our tests."], "caution": "Some of these results are doubtful; see the notes after them.", "structure": {"cell": {"a": 5.284, "b": 9.145, "c": 5.275, "beta": 109.63}, "sites": [["Mg", "2a", 0, 0, 0], ["Mg", "4g", 0, 0.3331, 0], ["Mg", "4h", 0, 0.1675, 0.5], ["Cd", "2d", 0, 0.5, 0.5], ["O", "4i", 0.2371, 0, 0.7657], ["O", "8j", 0.2373, 0.1761, 0.2434]], "relaxed_in": "r²SCAN", "starting_structure": "a calculated one from the Alexandria database"}, "values": {"host_band_gap_eV": 4.55, "stable_charges": null, "transition_levels": [{"charges": "+2/-1", "above_valence_band_eV": null, "below_conduction_band_eV": null}, {"charges": "-1/-2", "above_valence_band_eV": null, "below_conduction_band_eV": null}]}, "ground_state": {"method": "r²SCAN", "program": "our DFT code", "energy_above_hull_meV_per_atom": 55, "magnetic_order": "none"}, "notes_on_the_results": {"notes": ["VASP then ran HSE06 on four of the defect's structures and on the perfect cell, with the atoms held. Those are the states that were stable in r²SCAN or might become so, and the hybrid hasn't tested any other charge. The valence-band top is the perfect cell's highest level, moved by r²SCAN's step from its k-point to the true top, and the gap of 4.6 eV is HSE06's by our DFT code.", "As the Fermi level rises through the gap, the defect's charge seems to go from +2 to −1, then −2. (+2/−1) isn't settled: at a charge of −1, the study in r²SCAN, with self-interaction taken out, traps its hole, and the hybrid binds it less than that study does, and by under 0.6 eV if at all, on a structure from that study. The charge of +2 may not be stable at all, since the state at a charge of 0 may lie lower. (−1/−2) isn't settled: at a charge of −1, the study in r²SCAN, with self-interaction taken out, traps its hole, and the hybrid binds it less than that study does, and by under 0.6 eV if at all, on a structure from that study.", "Counting from the valence-band top, the study from r²SCAN's energies, in the same gap, has (0/−1) not settled; (−1/−2) at 1.30 eV. That study's energy at a charge of −1 isn't plain r²SCAN's, whose self-interaction tends to spread a carrier. The trapped hole's energy is taken from its orbital, as calculated in the same structure without that carrier.", "At a charge of −2, its 6 nearest O (at first 2.26 to 2.28 Å away) move about 0.05 Å outwards. At a charge of +2, one O atom nearby moves 2.0 Å, into the empty site, and then has 2 O at 1.49 to 1.53 Å.", "At a charge of +1, HSE06 leaves a force of 1.8 eV/Å, net of any in the perfect cell, on an atom of a localised state that misses being stable by 0.09 eV, so that state might gain up to some tenths of an eV by relaxing. With self-interaction taken out, the study in r²SCAN traps a hole 1.30 eV from the valence-band top, at a charge of −1. Methods can differ by half an eV or more on such a carrier, even on one structure.", "These further numbers aren't settled. A state at a charge of −1 isn't counted, since a carrier is bound less than in r²SCAN with its self-interaction taken out. If it is counted, then by HSE06's own states, at +2, +1, −1 and −2, (+2/−1) lies 0.22 eV above the valence-band top, and (−1/−2) lies 0.52 eV above the valence-band top.", "HSE06 often makes so wide a gap too narrow, by a few tenths of an eV or, in the widest, by over 2 eV, so levels may lie further from one edge or both than is given, and one just inside the true gap may be missed."]}, "run_times": {"this_property": ["Our DFT code, r²SCAN single point (12 atoms, 100 k-points): 6 s on 4 vCPUs (AMD EPYC).", "Our DFT code, HSE06 single point with band energies (12 atoms, 36 k-points, bands at 1 k-point): 17 s on 16 vCPUs (AMD EPYC).", "Our DFT code, r²SCAN single point with band energies (12 atoms, 180 k-points, bands at 4 k-points): 9 s on 4 vCPUs (AMD EPYC).", "Our DFT code, r²SCAN DFPT Γ-point phonons, permittivity and Born charges with their ground state (12 atoms, 100 k-points, further k-points of its own for the field's response): 24 s on 16 vCPUs (AMD EPYC).", "pydefect, finite-size charge corrections, 32 runs: 2 to 3 s each on 4 vCPUs, summing to 78 s.", "Its runs, timed or not, include those on the perfect crystal, and the semilocal search for the defect's structures."]}}